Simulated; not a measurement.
{"material": "amorphous Ge₂₇S₅₉Se₁₄", "family": "selector and phase-change alloys", "design": {"base": "S", "second": "Se", "second_percent": 14, "third": "Ge", "third_percent": 27, "fourth": null, "fourth_percent": 0}, "nominal_atomic_percent": {"Ge": 27.0, "S": 59.0, "Se": 14.0}, "method": "One cell of this glass, which learned potentials quenched from the melt and DFT then relaxed. One cell's values scatter about the glass's. The melts were cooled under a load, which was chosen to bring six trial glasses near their measured densities. So fast a quench leaves more disorder than a real glass has, and the composition may really crystallise or unmix. VASP then calculated the cells in r²SCAN+rVV10 at one k-point, without spin. A cell counts as relaxed if no force is over 0.15 eV/Å. A learned potential proposes how the ions follow a strain or a field, and directions in which it slides are pinned. That can leave one cell's modulus a fifth too high. The moduli are Voigt's averages, an upper bound. Neighbours are counted within 0.4 Å of the sum of their covalent radii but not across four-membered rings, and their means are over the atoms. The mean bond length averages each kind of bond's median. The formation energy is from the elements' crystals and molecules, whose runs had their own cutoff and k-meshes, with no correction. The electrons' responses are plain r²SCAN's. The spectrum is of independent electrons on a finer mesh, with the empty bands raised by HSE06's shift. Tauc's line is fitted where α is 100,000 to 400,000 per cm. The index is at 1550 nm, from that spectrum alone. The index leaves out the defects' absorption, below the Tauc gap or under 0.25 eV in r²SCAN. A nearly gapless cell's index can be a fifth from the others'.", "check_against_measurements": {"summary": "Against measurements on chalcogenide films and glasses, this method's mean error, and its root-mean-square error in a change, were: density 3% low and 4% (32 cases, and 1 with no value); Young's modulus 14% low and 20% (32 cases); index 7% high and 11% (18 cases); dielectric constant κ 4% high and 24% (8 cases, and 2 with no value); Tauc gap 22% low and 29% (27 cases). Over amorphous materials of all sorts, they were 1% high and 2% for 50 bond lengths, and 1% high and 13% for 53 coordination numbers. Between like materials the Tauc gap did no better than predicting no change. There were too few cases to judge dielectric constant κ. No formation energy or thermal conductivity was compared.", "properties": {"density": {"bar": "met", "least_change_taken_as_resolved": "10%"}, "Young's modulus": {"bar": "missed, with an error in a change of 20%, against a bar of 13% and 44% for predicting no change", "least_change_taken_as_resolved": "22%"}, "refractive index": {"bar": "missed, with an error in a change of 11%, against a bar of 3.5% and 22% for predicting no change", "least_change_taken_as_resolved": "13%"}, "mean bond length": {"bar": "missed, with an error in a change of 2.7% among films, against a bar of 2% and 22% for predicting no change", "least_change_taken_as_resolved": "4%"}, "mean coordination number": {"bar": "missed, with an error in a change of 13% (15% among films), against a bar of 10% and 69% for predicting no change", "least_change_taken_as_resolved": "17%"}}, "failed": {"Tauc gap, between like materials": "an error in a change of 29%, against a bar of 9% and 24% for predicting no change"}}, "atoms_in_the_cell": {"Ge": 27, "S": 59, "Se": 14}, "density_g_per_cm3": 2.841, "youngs_modulus_gpa": 12.117, "mean_coordination": 2.54, "mean_bond_length_angstrom": 2.241, "formation_energy_ev_per_atom": -0.201, "refractive_index": 2.139, "tauc_gap_ev": 2.01, "bulk_modulus_gpa": 9.785, "shear_modulus_gpa": 4.683, "hse06_gap_between_levels_at_gamma_ev": 1.456, "failures": ["It gave no response to a field. Its Born charges missed their sum rule by over 0.1 e an atom, as a stalled run's can, and it is left out."], "structure_from_the_learned_potential": {"cubic_cell_side_angstrom": 14.203, "positions_angstrom": {"Ge": [[4.635, 2.771, 9.847], [1.2, 8.416, 8.735], [9.816, 0.738, 13.309], [9.238, 0.1, 2.501], [7.811, 9.629, 11.588], [14.159, 13.66, 8.467], [4.82, 6.321, 3.791], [9.768, 8.497, 8.641], [2.979, 3.339, 3.341], [3.002, 11.895, 3.877], [10.119, 4.176, 14.014], [10.115, 7.416, 0.801], [8.665, 2.486, 4.866], [0.599, 6.852, 11.794], [12.91, 6.985, 8.85], [10.502, 11.489, 4.12], [1.472, 11.301, 6.429], [4.209, 9.147, 1.868], [9.774, 5.201, 3.143], [1.333, 0.434, 2.182], [3.348, 4.932, 12.18], [8.666, 10.465, 6.752], [1.263, 9.304, 0.117], [12.646, 9.345, 2.177], [2.149, 0.411, 10.878], [8.748, 13.637, 6.135], [1.659, 0.716, 5.58]], "S": [[13.372, 9.142, 9.319], [8.563, 10.459, 4.506], [12.682, 6.41, 4.215], [0.006, 14.188, 0.437], [3.207, 13.429, 2.313], [13.692, 12.055, 7.003], [1.188, 12.889, 13.565], [8.97, 4.496, 12.083], [7.765, 8.668, 7.653], [11.95, 4.64, 3.532], [5.935, 7.13, 5.531], [4.128, 2.975, 12.974], [12.269, 0.227, 9.37], [1.406, 5.322, 13.192], [3.942, 0.678, 9.58], [3.303, 2.137, 5.205], [10.497, 12.525, 2.138], [9.657, 7.389, 2.983], [10.658, 12.836, 13.018], [6.504, 4.93, 8.209], [11.559, 5.848, 0.108], [12.168, 10.07, 4.262], [5.789, 3.022, 11.753], [4.277, 10.703, 0.243], [1.177, 10.717, 4.303], [13.011, 0.696, 11.238], [3.02, 13.015, 5.983], [10.659, 10.345, 7.725], [9.948, 12.287, 11.184], [5.993, 7.026, 11.02], [2.955, 10.035, 13.029], [11.318, 2.277, 13.959], [5.851, 9.028, 10.627], [0.109, 0.376, 4.046], [8.191, 7.209, 13.87], [1.298, 12.752, 9.945], [13.87, 8.427, 13.057], [10.826, 13.021, 5.717], [9.795, 3.052, 10.904], [7.544, 13.713, 4.035], [0.77, 1.323, 7.482], [10.325, 1.732, 3.551], [7.616, 9.176, 13.795], [5.732, 7.549, 2.129], [2.841, 13.896, 12.904], [2.725, 6.412, 4.604], [0.028, 10.732, 1.329], [2.261, 7.771, 10.587], [8.629, 4.237, 1.474], [8.848, 1.296, 11.345], [5.837, 3.015, 7.976], [7.936, 11.864, 11.296], [1.659, 5.114, 3.431], [8.149, 0.63, 0.653], [13.146, 5.796, 10.726], [2.065, 2.431, 1.546], [13.628, 7.361, 2.639], [2.34, 8.001, 1.581], [7.553, 12.307, 7.403]], "Se": [[3.023, 4.494, 9.859], [10.831, 6.515, 7.867], [0.538, 6.606, 7.377], [8.896, 1.565, 7.03], [4.981, 6.306, 7.353], [6.612, 1.563, 3.979], [2.778, 9.948, 7.844], [4.853, 10.486, 3.781], [5.183, 4.113, 2.93], [8.522, 4.774, 5.117], [4.903, 6.609, 12.895], [9.711, 8.333, 10.979], [0.461, 2.138, 10.955], [10.957, 9.579, 0.531]]}}, "structure_relaxed_by_dft": {"cubic_cell_side_angstrom": 14.256, "positions_angstrom": {"Ge": [[4.77, 3.023, 9.844], [1.227, 8.525, 8.67], [10.076, 0.521, 13.408], [9.163, 13.938, 2.506], [8.106, 9.568, 11.7], [0.014, 13.847, 8.584], [4.77, 6.678, 3.849], [9.873, 8.362, 8.757], [3.141, 3.641, 3.606], [2.944, 12.169, 3.906], [10.251, 4.013, 14.114], [10.099, 7.204, 0.946], [7.945, 2.086, 4.463], [0.65, 7.033, 11.795], [13.061, 6.994, 8.822], [10.534, 11.285, 4.214], [1.354, 11.524, 6.4], [4.082, 9.385, 1.843], [9.686, 4.834, 3.198], [1.467, 0.75, 2.282], [3.426, 5.165, 12.205], [8.625, 10.114, 6.722], [1.13, 9.474, 0.088], [12.66, 9.265, 2.274], [2.304, 0.612, 10.92], [8.225, 13.182, 5.7], [1.732, 0.926, 5.681]], "S": [[13.424, 9.193, 9.206], [8.842, 9.834, 4.52], [12.627, 6.241, 4.143], [0.19, 0.29, 0.481], [3.287, 13.728, 2.399], [13.664, 12.242, 7.159], [1.348, 13.199, 13.717], [9.205, 4.294, 12.13], [7.913, 8.255, 7.726], [11.947, 4.454, 3.483], [5.779, 7.607, 5.63], [4.27, 3.229, 13.002], [12.45, 0.43, 9.598], [1.479, 5.538, 13.23], [4.073, 0.915, 9.582], [3.402, 2.32, 5.426], [10.804, 12.408, 2.298], [9.529, 7.033, 3.09], [11.158, 12.764, 13.132], [6.471, 5.357, 8.227], [11.634, 5.743, 0.185], [12.317, 9.947, 4.388], [5.914, 3.292, 11.771], [4.126, 10.962, 0.237], [0.999, 11.138, 4.228], [13.3, 0.815, 11.414], [2.97, 13.186, 6.068], [10.534, 10.318, 7.892], [10.458, 12.153, 11.311], [6.034, 7.225, 10.984], [2.792, 10.311, 13.076], [11.488, 2.137, 14.12], [6.112, 9.234, 10.66], [0.192, 0.672, 4.122], [8.206, 7.059, 13.986], [1.439, 12.98, 10.024], [13.848, 8.551, 13.033], [10.451, 12.798, 5.852], [10.079, 2.826, 11.014], [7.527, 12.873, 3.594], [0.761, 1.461, 7.577], [9.965, 1.395, 3.659], [7.675, 9.032, 13.86], [5.691, 7.907, 2.127], [2.996, 14.148, 12.958], [2.635, 6.911, 4.617], [14.063, 10.813, 1.304], [2.298, 7.977, 10.572], [8.633, 4.006, 1.377], [9.098, 1.086, 11.447], [6.024, 3.382, 7.998], [8.44, 11.786, 11.393], [1.695, 5.346, 3.694], [8.319, 0.214, 0.503], [13.292, 5.888, 10.757], [2.23, 2.761, 1.756], [13.652, 7.25, 2.637], [2.233, 8.185, 1.541], [7.149, 11.749, 7.039]], "Se": [[3.083, 4.688, 9.889], [10.995, 6.446, 7.89], [0.656, 6.627, 7.368], [7.75, 0.997, 6.618], [4.822, 6.546, 7.318], [6.228, 1.7, 3.03], [2.726, 10.072, 7.674], [4.681, 10.633, 3.817], [5.343, 4.388, 3.347], [8.465, 4.316, 5.139], [4.908, 6.901, 12.88], [9.872, 8.106, 11.098], [0.643, 2.33, 11.072], [10.825, 9.425, 0.772]]}}, "run_times": ["melt and quench on a learned NEP in LAMMPS, and an anneal on PET-MAD-S 1.6, 6 runs (100 atoms): 1,205 to 1,343 s each on 4 vCPUs (AMD EPYC).", "r²SCAN+rVV10 relaxation in VASP, 6 runs (100 atoms): 263 to 1,731 s each on 16 vCPUs (AMD EPYC, Intel Xeon).", "r²SCAN response to a field in VASP, 4 runs (100 atoms): 2,112 to 3,272 s each on 16 vCPUs (AMD EPYC).", "r²SCAN+rVV10 elastic constants in VASP, 5 runs (100 atoms): 707 to 1,557 s each on 16 vCPUs (AMD EPYC, Intel Xeon).", "HSE06 levels in VASP, 4 runs (100 atoms): 128 to 263 s each on 16 vCPUs (AMD EPYC, Intel Xeon).", "r²SCAN optical spectrum in VASP, 4 runs (100 atoms): 347 to 704 s each on 16 vCPUs (AMD EPYC, Intel Xeon).", "r²SCAN+rVV10 force constants in VASP, 3 runs (100 atoms): 536 to 786 s each on 16 vCPUs (AMD EPYC, Intel Xeon).", "r²SCAN+rVV10 elastic constants in VASP, with no result: 919 s on 16 vCPUs (AMD EPYC)."]}